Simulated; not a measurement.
{"material": "amorphous SiO₂/largely crystalline HfO₂ with an oxide layer of 50% Mg and 50% W", "family": "dipole layers between amorphous silica and largely crystalline hafnia", "design": {"dopant": "Mg", "codopant": "W", "share": 50}, "added_cations_1e14_per_cm2": {"Mg": 3.63, "W": 3.63}, "method": "Learned potentials made this structure. NEP89 quenched the two films, and PET-MAD relaxed them, and then, with every mass set to 25 u, melted the middle of the stack at 5000 K, held it at 3200 K for 4.5 ps, cooled it to 1400 K in 9 ps and then to 100 K, and relaxed it. r²SCAN at 500 eV (PAW, Γ point, dipole correction) then relaxed it for up to 12 steps, towards 0.12 eV/Å. Atoms tagged 0 stayed where the potentials put them, and those tagged 2 moved as one body. The undoped stacks' and crystalline oxides' values were calculated beforehand in the DFT code, with the same PAW files. A threshold shift is the vacuum step of a blank, which is the same stack with a layer of HfO₂, less this stack's.", "check_against_measurements": "This method missed its check: for six elements, differences between mean shifts were 0.32 V off, where 0.25 was allowed and predicting no change gives 0.44. That supports a large change's direction, and not its size. The other quantities are unchecked. No measured shift was compared for W.", "limits": "There is no silicon channel, gate metal or fixed charge, and the layer was put at the interface by hand. The potentials have no explicit long-range electrostatics. PET-MAD's energies favour large dipoles more than r²SCAN's do, so it probably exaggerates differences between layers. The slab's free faces can set its gap. The melt's height is fixed by an assumed volume for each oxide, which the added thickness mostly repeats.", "note": "This is one small glass. Its step scatters from glass to glass by 0.6 to 1.2 V, depending on the layer, so only the mean of many is a prediction. A state's shares are as the DFT code divides it among the atoms, and another division would give other shares.", "zero_of_the_shifts": "The blank only adds HfO₂ to HfO₂, which should shift nothing, yet its vacuum step lies 0.26 ± 0.05 V from that of the stack with no layer, for an unknown cause. So the zero of these shifts is unsure by about that much, and those from the blank were mostly more negative than the measured ones. This layer's mean shift is negative from the blank and positive from the stack with no layer, so the calculation doesn't show which way it moves a threshold.", "threshold_shift_of_all_cells_V": {"mean": -0.218, "standard_error": 0.084, "cells": 128, "mean_from_the_stack_with_no_layer": 0.047}, "r2SCAN": {"vacuum_step_hafnia_less_silica_eV": -1.092, "slab_gap_eV": 2.95, "highest_filled_state_shares": {"Si": 0.01, "O": 0.93, "Hf": 0.05, "Mg": 0.01, "W": 0.01}, "lowest_empty_state_shares": {"Si": 0.01, "O": 0.38, "Hf": 0.05, "Mg": 0.01, "W": 0.56}, "threshold_shift_V": -0.93, "largest_force_left_eV_per_angstrom": 0.098, "dopants": {"Mg": {"effective_coordination_number": 4.53, "oxygen_bond_angstrom": 2.038, "share_of_its_oxygens_on_Si": 0.41, "share_of_its_oxygens_on_Hf": 0.41}, "W": {"effective_coordination_number": 4.81, "oxygen_bond_angstrom": 1.852, "share_of_its_oxygens_on_Si": 0.05, "share_of_its_oxygens_on_Hf": 0.7}}, "Si_O_Si_bridges": 45, "oxygens_on_one_Si": 6, "O_O_bonds": 0}, "structure_from_the_learned_potentials": {"cell_angstrom": [10.5, 10.5, 29.0], "elements": "Si O Si O Si O Si Si O O O Si O Si O O O Si O O O O Si O Si O O O O Si O O O O O O Si Si Si Si Si O O O O O Si O O O O O O O O O Si O O O Si Si O O O Si O Si O O Si Si O O Hf Hf O O Hf O Hf O O O O Hf Hf O Hf O Hf O O Hf O O O O O Hf O Hf O O O O Hf O O O O Hf O O Hf O O Hf Hf O O Hf O Hf Hf O Hf O O O Hf O O O Hf O O O O O O Hf Hf O O O O Mg W O O O O Mg O O O O W O W O Mg O W Mg O O", "tags": "010100001111110111111101100110010010111010000111100000100001010011010010121221122121122112221112211121211111221211112211122212121221221222121222111111111111111111111111", "positions_angstrom": [[3.743, 9.258, 7.12], [5.037, 4.277, 10.401], [0.996, 9.025, 6.279], [3.988, 1.883, 10.811], [5.669, 6.847, 7.287], [3.729, 0.395, 7.334], [1.188, 6.043, 5.96], [9.689, 3.949, 5.728], [8.522, 9.455, 12.551], [1.89, 8.454, 12.288], [9.297, 4.247, 12.315], [8.713, 1.368, 9.185], [1.087, 7.592, 9.964], [1.496, 4.374, 10.787], [6.398, 7.084, 8.712], [7.758, 6.89, 13.026], [5.446, 0.983, 12.859], [6.101, 6.969, 13.422], [0.228, 4.644, 9.816], [9.017, 0.182, 10.257], [5.527, 5.671, 12.589], [1.446, 3.371, 12.051], [3.985, 4.706, 6.081], [8.71, 1.621, 12.452], [4.027, 1.51, 12.392], [5.349, 4.508, 5.155], [6.988, 3.467, 6.989], [8.632, 2.727, 10.111], [2.849, 0.415, 12.597], [10.188, 5.199, 8.394], [9.614, 4.097, 7.355], [0.315, 0.085, 12.243], [8.946, 6.193, 8.678], [3.477, 3.138, 6.319], [1.771, 5.782, 11.676], [4.702, 2.614, 8.401], [6.148, 4.732, 11.435], [8.557, 7.929, 12.047], [4.083, 3.13, 9.81], [4.295, 1.884, 7.016], [8.471, 3.061, 11.727], [2.595, 9.152, 5.971], [4.532, 5.652, 7.331], [8.241, 4.316, 5.023], [0.747, 9.041, 7.89], [2.636, 3.881, 9.735], [1.107, 7.256, 11.542], [8.108, 7.878, 10.514], [10.072, 7.217, 12.196], [8.18, 1.117, 5.984], [0.695, 7.567, 5.612], [9.844, 1.242, 7.994], [0.072, 10.287, 5.791], [0.232, 5.026, 5.142], [1.859, 10.063, 10.206], [2.716, 5.594, 5.556], [6.854, 4.629, 5.837], [5.634, 1.477, 6.204], [7.288, 1.22, 8.395], [6.852, 3.421, 12.159], [9.772, 1.103, 6.342], [9.266, 0.24, 11.866], [5.046, 8.304, 6.784], [3.22, 8.6, 8.514], [7.304, 5.429, 10.564], [7.685, 6.633, 9.564], [6.85, 6.189, 6.347], [1.736, 8.841, 9.145], [0.929, 5.877, 7.57], [10.278, 2.436, 5.544], [1.767, 10.034, 11.838], [7.044, 1.832, 6.899], [9.647, 1.485, 20.307], [3.181, 3.013, 21.964], [2.074, 3.836, 13.886], [1.932, 6.504, 23.551], [6.035, 4.759, 23.975], [2.086, 7.385, 19.286], [2.251, 9.198, 19.997], [0.785, 4.755, 23.977], [1.932, 3.007, 23.551], [9.945, 0.608, 15.629], [8.43, 3.006, 21.965], [4.62, 1.258, 20.291], [4.519, 10.014, 15.304], [9.844, 8.255, 22.447], [7.182, 3.007, 23.551], [0.432, 4.982, 14.674], [0.075, 3.223, 19.351], [0.788, 8.255, 23.971], [4.594, 8.259, 22.446], [5.709, 10.008, 22.161], [5.913, 3.028, 18.73], [3.933, 3.036, 19.4], [8.57, 3.354, 18.77], [0.787, 1.257, 23.974], [8.429, 6.51, 21.964], [7.239, 0.509, 19.764], [3.616, 7.11, 16.701], [3.815, 9.148, 16.759], [3.228, 4.76, 23.923], [5.634, 6.355, 19.606], [0.458, 6.503, 22.161], [3.849, 2.864, 13.342], [5.719, 9.129, 17.692], [0.895, 6.843, 16.572], [5.515, 9.921, 19.538], [8.656, 9.51, 17.711], [0.46, 3.007, 22.161], [3.178, 10.006, 21.963], [3.437, 5.061, 14.917], [9.845, 4.755, 22.448], [9.977, 4.892, 20.369], [4.482, 4.802, 20.288], [7.437, 7.899, 17.152], [8.9, 6.719, 15.358], [8.479, 1.26, 23.922], [1.931, 10.005, 23.548], [9.214, 10.043, 19.591], [7.693, 1.435, 17.265], [1.619, 2.348, 15.084], [9.845, 1.258, 22.447], [6.036, 1.257, 23.976], [7.18, 6.508, 23.55], [7.381, 2.558, 20.014], [3.229, 8.257, 23.921], [2.1, 6.069, 17.86], [3.229, 1.259, 23.916], [4.709, 8.215, 20.336], [8.476, 4.758, 23.919], [4.594, 4.758, 22.448], [7.173, 7.837, 19.36], [8.48, 8.258, 23.923], [8.429, 10.009, 21.965], [8.76, 6.428, 19.833], [5.708, 3.008, 22.162], [3.179, 6.508, 21.964], [6.037, 8.26, 23.974], [5.834, 6.607, 15.014], [0.456, 10.006, 22.161], [0.726, 10.085, 19.312], [4.597, 1.257, 22.445], [7.183, 10.008, 23.552], [5.708, 6.509, 22.16], [8.903, 6.519, 17.817], [0.476, 4.73, 17.799], [3.005, 1.959, 17.493], [5.996, 2.547, 13.952], [1.581, 1.361, 16.631], [5.794, 3.949, 15.778], [0.312, 1.878, 17.756], [5.647, 8.384, 12.987], [1.934, 10.114, 16.508], [9.39, 5.692, 13.501], [5.982, 6.234, 17.563], [2.016, 3.444, 19.511], [3.547, 9.938, 18.724], [9.681, 8.214, 20.348], [9.957, 5.56, 16.258], [7.139, 5.233, 20.076], [4.755, 5.41, 16.124], [7.43, 9.179, 15.524], [7.28, 3.39, 17.205], [7.265, 1.179, 14.726], [8.247, 0.341, 16.003], [5.951, 9.982, 14.015], [8.821, 4.174, 16.226], [3.775, 4.738, 17.614]]}, "structure_after_r2SCAN": {"cell_angstrom": [10.5, 10.5, 29.0], "elements": "Si O Si O Si O Si Si O O O Si O Si O O O Si O O O O Si O Si O O O O Si O O O O O O Si Si Si Si Si O O O O O Si O O O O O O O O O Si O O O Si Si O O O Si O Si O O Si Si O O Hf Hf O O Hf O Hf O O O O Hf Hf O Hf O Hf O O Hf O O O O O Hf O Hf O O O O Hf O O O O Hf O O Hf O O Hf Hf O O Hf O Hf Hf O Hf O O O Hf O O O Hf O O O O O O Hf Hf O O O O Mg W O O O O Mg O O O O W O W O Mg O W Mg O O", "tags": "010100001111110111111101100110010010111010000111100000100001010011010010121221122121122112221112211121211111221211112211122212121221221222121222111111111111111111111111", "positions_angstrom": [[3.743, 9.258, 7.12], [4.97, 4.157, 10.502], [0.996, 9.025, 6.279], [4.042, 1.697, 10.733], [5.669, 6.847, 7.287], [3.729, 0.395, 7.334], [1.188, 6.043, 5.96], [9.689, 3.949, 5.728], [8.583, 9.349, 12.534], [1.953, 8.351, 12.255], [9.349, 4.172, 12.245], [8.721, 1.306, 9.18], [1.106, 7.542, 9.927], [1.513, 4.284, 10.753], [6.398, 7.084, 8.712], [7.888, 6.747, 13.038], [5.566, 0.733, 12.75], [6.245, 6.78, 13.434], [0.244, 4.607, 9.793], [9.034, 0.109, 10.241], [5.657, 5.48, 12.64], [1.514, 3.262, 12.007], [3.985, 4.706, 6.081], [8.778, 1.535, 12.439], [4.154, 1.302, 12.305], [5.349, 4.508, 5.155], [6.988, 3.467, 6.989], [8.7, 2.66, 10.086], [2.931, 0.271, 12.58], [10.188, 5.199, 8.394], [9.614, 4.097, 7.355], [0.361, -0.012, 12.237], [8.946, 6.193, 8.678], [3.477, 3.138, 6.319], [1.843, 5.698, 11.588], [4.702, 2.614, 8.401], [6.183, 4.581, 11.424], [8.629, 7.814, 12.053], [4.068, 3.019, 9.826], [4.295, 1.884, 7.016], [8.542, 2.964, 11.691], [2.595, 9.152, 5.971], [4.532, 5.652, 7.331], [8.241, 4.316, 5.023], [0.747, 9.041, 7.89], [2.62, 3.739, 9.692], [1.173, 7.164, 11.493], [8.099, 7.774, 10.55], [10.15, 7.118, 12.152], [8.18, 1.117, 5.984], [0.695, 7.567, 5.612], [9.844, 1.242, 7.994], [0.072, 10.287, 5.791], [0.232, 5.026, 5.142], [1.859, 10.018, 10.205], [2.716, 5.594, 5.556], [6.854, 4.629, 5.837], [5.634, 1.477, 6.204], [7.288, 1.22, 8.395], [6.921, 3.259, 12.084], [9.772, 1.103, 6.342], [9.314, 0.144, 11.851], [5.046, 8.304, 6.784], [3.22, 8.6, 8.514], [7.26, 5.31, 10.48], [7.664, 6.571, 9.564], [6.85, 6.189, 6.347], [1.736, 8.812, 9.137], [0.929, 5.877, 7.57], [10.278, 2.436, 5.544], [1.81, 9.932, 11.833], [7.044, 1.832, 6.899], [9.933, 0.983, 20.111], [3.491, 2.502, 21.78], [2.248, 3.564, 13.832], [2.242, 5.994, 23.366], [6.346, 4.249, 23.79], [2.302, 6.821, 19.198], [2.472, 8.65, 19.859], [1.096, 4.245, 23.792], [2.243, 2.496, 23.366], [10.088, 0.157, 15.393], [8.741, 2.496, 21.78], [4.898, 0.769, 20.1], [4.711, 9.633, 15.284], [10.154, 7.744, 22.262], [7.493, 2.497, 23.366], [0.633, 4.717, 14.498], [0.384, 2.757, 19.19], [1.098, 7.745, 23.786], [4.905, 7.748, 22.262], [6.02, 9.498, 21.976], [6.229, 2.564, 18.57], [4.277, 2.571, 19.202], [8.92, 2.91, 18.607], [1.098, 0.747, 23.789], [8.74, 6.0, 21.779], [7.515, -0.004, 19.616], [3.934, 6.564, 16.786], [4.054, 8.625, 16.669], [3.539, 4.25, 23.738], [5.966, 5.874, 19.442], [0.768, 5.993, 21.976], [4.013, 2.654, 13.233], [5.973, 8.606, 17.549], [1.319, 6.186, 16.535], [5.783, 9.416, 19.378], [8.89, 9.017, 17.522], [0.77, 2.497, 21.976], [3.489, 9.496, 21.778], [3.681, 4.756, 14.808], [10.155, 4.245, 22.263], [10.3, 4.409, 20.206], [4.799, 4.321, 20.113], [7.715, 7.397, 16.899], [9.131, 6.405, 15.327], [8.79, 0.75, 23.738], [2.241, 9.495, 23.363], [9.475, 9.521, 19.395], [8.018, 0.999, 17.206], [1.914, 2.029, 15.048], [10.155, 0.747, 22.262], [6.347, 0.747, 23.791], [7.491, 5.998, 23.365], [7.728, 2.045, 19.817], [3.54, 7.747, 23.736], [2.387, 5.32, 17.958], [3.539, 0.748, 23.731], [5.005, 7.702, 20.166], [8.787, 4.248, 23.734], [4.905, 4.248, 22.263], [7.476, 7.333, 19.221], [8.79, 7.747, 23.738], [8.739, 9.498, 21.781], [9.05, 5.936, 19.674], [6.019, 2.497, 21.978], [3.49, 5.997, 21.779], [6.348, 7.75, 23.789], [6.073, 6.392, 15.034], [0.766, 9.496, 21.976], [0.991, 9.563, 19.125], [4.907, 0.747, 22.26], [7.493, 9.497, 23.367], [6.019, 5.999, 21.975], [9.235, 6.083, 17.686], [0.626, 4.183, 17.646], [3.414, 1.476, 17.427], [6.195, 2.265, 13.866], [1.989, 0.939, 16.525], [6.088, 3.594, 15.558], [0.691, 1.37, 17.636], [5.729, 8.157, 12.949], [2.19, 9.683, 16.348], [9.541, 5.56, 13.471], [6.36, 5.694, 17.425], [2.358, 3.351, 19.177], [3.777, 9.4, 18.598], [9.984, 7.719, 20.177], [10.236, 5.172, 16.178], [7.456, 4.718, 19.909], [5.012, 5.02, 16.018], [7.628, 8.767, 15.353], [7.6, 2.966, 17.018], [7.362, 0.81, 14.682], [8.431, -0.087, 15.868], [6.076, 9.751, 13.943], [9.112, 3.776, 16.018], [4.152, 4.167, 17.456]]}, "run_times": ["melt and quench of 2 cells with the learned potential PET-MAD, 64 runs (168 atoms): 2,163 to 6,279 s each on 4 vCPUs (AMD EPYC, Intel Xeon).", "r²SCAN relaxation, 128 runs (168 atoms): 108 to 1,215 s each on 16 vCPUs (AMD EPYC, Intel Xeon).", "HSE06 single point, 4 runs (168 atoms): 489 to 774 s each on 16 vCPUs (AMD EPYC)."]}